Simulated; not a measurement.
{"formula": "AlTaO4", "space_group": "I4_1md", "property": "point defect", "of": {"defect": "Al vacancy"}, "method": {"name": "HSE06 supercell at one k-point, with the atoms held where r²SCAN left them after a search in PBEsol, and corrected for its size", "program": "VASP 6.6.1, with our DFT code for the band gap and the permittivities, and pydefect 0.10.1 for the correction", "known_error": "This sort of defect wasn't checked systematically, but donors' levels deeper than 0.1 eV were 0.3 eV from measured ones on average, and anion vacancies' 0.5 eV; it binds localised holes less deeply than our study in r²SCAN, by up to 2 eV in the widest gaps."}, "notes": ["Charges from +3 to −3 were calculated, in a supercell of 96 atoms whose images lie 10.9 Å apart. There, at one mean-value k-point, away from Γ, VASP relaxed 41 defect structures with PBEsol, and then, with r²SCAN, the best at each charge that the defect held. A relaxation stops, often at its first step in the second functional, once it is predicted to gain under 4 meV more in the first or 8 meV in the second, and that gain is counted. One that runs out of steps may have up to 50 meV left. The size correction (after Kumagai and Oba) uses a static permittivity of 18 to 35 by axis.", "Only the nearest neighbours are listed, so longer bonds may be left out.", "In such a compound of Ta, HSE06's gap may be too wide as well as too narrow, and the levels' depths err with it.", "The remaining notes are on the crystal's structure and ground state.", "In a wide-gap oxide of Ti, V, Nb, Ta, Mo or W, the gap in r²SCAN is typically 0 to 15% below the measured edge of absorption, by our tests."], "caution": "Some of these results are doubtful; see the notes after them.", "values": {"host_band_gap_eV": 4.28, "stable_charges": null, "transition_levels": [{"charges": "+3/+2", "above_valence_band_eV": null, "below_conduction_band_eV": null}, {"charges": "+2/0", "above_valence_band_eV": null, "below_conduction_band_eV": null}, {"charges": "0/-3", "above_valence_band_eV": null, "below_conduction_band_eV": null}]}, "structure": {"cell": {"a": 6.468, "c": 5.914}, "sites": [["Al", "4a", 0, 0, 0], ["Ta", "4a", 0, 0, 0.4895], ["O", "8b", 0, 0.1941, 0.7623], ["O", "8b", 0, 0.1997, 0.2486]], "relaxed_in": "r²SCAN", "starting_structure": "a calculated one from the Alexandria database"}, "ground_state": {"method": "r²SCAN", "program": "our DFT code", "energy_above_hull_meV_per_atom": 42, "magnetic_order": "none"}, "notes_on_the_results": {"notes": ["VASP then ran HSE06 on seven of the defect's structures and on the perfect cell, with the atoms held. Those are the states that were stable in r²SCAN or might become so, and the hybrid hasn't tested any other charge. The valence-band top is the perfect cell's highest level, moved by r²SCAN's step from its k-point to the true top, and the gap of 4.3 eV is HSE06's by our DFT code. These values leave out spin–orbit coupling, which narrows the ground state's gap by 0.03 eV.", "The study in r²SCAN has these doubts. The closed shell at a charge of −1 came out unstable beside a stable open one, from whose structure it wasn't started. So a lower form or spin of it may have been missed, and its energy and levels aren't settled. By this method a hole also traps itself in the perfect crystal, by 0.43 eV, so no more than the rest of its depth binds it to the defect. The hybrid ran only on its structures, so a level beside a charge of −1 isn't settled here either.", "As the Fermi level rises through the gap, the defect's charge seems to go from +3 to +2, then 0, then −3. (+3/+2) isn't settled, and came out 0.01 eV above the valence-band top and 4.26 eV below the conduction-band bottom. (+2/0) isn't settled, and came out 0.64 eV above the valence-band top and 3.64 eV below the conduction-band bottom. It takes more than one electron at once (negative U), and there the charge +1 lies 0.25 eV higher. (0/−3) isn't settled: at a charge of −2, the study in r²SCAN, with self-interaction taken out, traps its hole, and the hybrid binds it less than that study does, and by under 0.6 eV if at all, on a structure from that study. Whatever that state's energy, the charges −1 and −3 cross 0.87 eV above the valence-band top and 3.41 eV below the conduction-band bottom. The charge of 0 may not be stable at all, since the state at a charge of −2 may lie lower.", "Counting from the valence-band top, the study from r²SCAN's energies, in the same gap, has (+2/0) at 0.67 eV; (0/−2) at 0.83 eV; (−2/−3) at 1.01 eV. That study's energy at a charge of −2 isn't plain r²SCAN's, whose self-interaction tends to spread a carrier. The trapped hole's energy is taken from its orbital, as calculated in the same structure without that carrier. Not all of that study's levels are settled.", "At a charge of −3, its 6 nearest O (at first 1.88 to 1.96 Å away) move about 0.2 Å outwards. At a charge of 0, with one unpaired electron and 87% of the atoms' spin on two O, one O atom nearby moves 1.2 Å, and then has 1 O at 1.35 Å. At a charge of +2, with one unpaired electron and 91% of the atoms' spin on three O, one O atom nearby moves 1.6 Å towards the site, and then has 2 O at 1.35 to 1.38 Å. At a charge of +3, one O atom nearby moves 1.8 Å, into the empty site, and then has 2 O at 1.37 to 1.45 Å, while one other O atom moves 1.2 Å, and 4 atoms have between them formed 3 O–O bonds of 1.37 to 1.49 Å.", "At a charge of +2, HSE06 leaves a force of 1.6 eV/Å, net of any in the perfect cell, on an atom, so that state might gain up to some tenths of an eV by relaxing. With self-interaction taken out, the study in r²SCAN traps a hole 1.01 eV from the valence-band top, at a charge of −2. Methods can differ by half an eV or more on such a carrier, even on one structure.", "At a charge of −1 or above, the vacancy's holes can bond the anions around it in many ways. So further starting structures brought those anions together, or moved one towards the empty site. The most promising new structures, if any, were also relaxed in r²SCAN, and count where it finds them clearly lower. A still lower one isn't ruled out. That near the valence-band top, and at so high a charge, (+3/+2) may not lie in the gap at all, given the error of the correction for the cell's size.", "These further numbers aren't settled. A state at a charge of −2 isn't counted, since a carrier is bound less than in r²SCAN with its self-interaction taken out. If it is counted, then by HSE06's own states, at +3, +2, +1, 0, −1, −2 and −3, the metastable (−2/−3) lies 0.57 eV above the valence-band top, and (0/−3) lies 0.95 eV above the valence-band top.", "The remaining notes are on the crystal's structure and ground state.", "The crystal lies 42 meV per atom above another structure of this formula, a measured one (COD 9004254) in space group Pbcn."]}, "run_times": {"this_property": ["Our DFT code, r²SCAN single point (12 atoms, 72 k-points): 15 s on 4 vCPUs (Intel Xeon).", "Our DFT code, HSE06 single point (12 atoms, 45 k-points): 11 s on 16 vCPUs (AMD EPYC).", "Our DFT code, r²SCAN single point with band energies (12 atoms, 192 k-points, bands at 4 k-points): 7 s on 4 vCPUs (Intel Xeon).", "Our DFT code, r²SCAN DFPT Γ-point phonons, permittivity and Born charges with their ground state (12 atoms, 72 k-points, further k-points of its own for the field's response): 22 s on 16 vCPUs (AMD EPYC).", "pydefect, finite-size charge corrections, 58 runs: 2 to 4 s each on 4 vCPUs (AMD EPYC), summing to 2.6 min.", "Its runs, timed or not, include those on the perfect crystal, and the semilocal search for the defect's structures."]}}